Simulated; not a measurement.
{"formula": "NaBa2Nb5O15", "space_group": "P4bm", "property": "relaxed structure and formation energy", "method": {"name": "r²SCAN", "program": "dft", "known_error": "On oxides and halides in our tests, it missed measured formation enthalpies by 0.07 eV per atom and volumes by 1% on average. Its competing phases and elements may have used any of our builds. Put on one zero, their energies agreed within 0.13 meV per atom in nine of ten, but about one magnetic run in fifty ended in another state."}, "notes": ["A learned potential took the relaxation's first steps, and DFT finished it. No distortion of lower symmetry was looked for, except any that an order of spins or orbitals brings, so the crystal may be unstable against one.", "The hull is built from a list of measured and predicted phases of these elements, in the same method. Most of those were relaxed by a learned potential and then loosely by DFT, which in a few left the potential's cell as it was.", "In our tests the cohesive energies of 22 transition metals missed by 0.4 eV per atom on average, and a compound carries its elements' errors in proportion.", "A label such as Nb1 counts that element's sites, in the structure's order.", "The formation energy is relative to bcc Na, bcc Ba, bcc Nb and O₂ molecules.", "Our list of phases has no other structure of this formula, so none was compared.", "In a wide-gap oxide of Ti, V, Nb, Ta, Mo or W, the gap in r²SCAN is typically 0 to 15% below the measured edge of absorption, by our tests."], "structure": {"cell": {"a": 12.474, "c": 4.058}, "sites": [["Na", "2a", 0, 0, 0.0049], ["Ba", "4c", 0.1715, 0.6715, 0.0534], ["Nb", "2b", 0.5, 0, 0.5399], ["Nb", "8d", 0.0751, 0.2087, 0.5444], ["O", "2b", 0.5, 0, 0.089], ["O", "4c", 0.2818, 0.7818, 0.5872], ["O", "8d", 0.0063, 0.6566, 0.5958], ["O", "8d", 0.0687, 0.8586, 0.6045], ["O", "8d", 0.0774, 0.2048, 0.0937]], "relaxed_in": "r²SCAN", "before_relaxation": {"source": "a calculated one from the Materials Project", "space_group": "P4bm", "cell": {"a": 12.645, "c": 4.144}, "sites": [["Na", "2a", 0, 0, 0], ["Ba", "4c", 0.1706, 0.6706, 0.0472], ["Nb", "2b", 0.5, 0, 0.5358], ["Nb", "8d", 0.0758, 0.2083, 0.5415], ["O", "2b", 0.5, 0, 0.0892], ["O", "4c", 0.2812, 0.7812, 0.5878], ["O", "8d", 0.006, 0.6568, 0.5955], ["O", "8d", 0.0683, 0.8586, 0.6062], ["O", "8d", 0.0779, 0.2042, 0.0955]]}}, "values": {"formation_energy_eV_per_atom": -3.026, "energy_above_hull_meV_per_atom": 12, "cohesive_energy_eV_per_atom": 6.5, "band_gap_eV": 3.04, "gap_is_direct": false, "least_direct_gap_eV": 3.07, "density_g_per_cm3": 5.27, "volume_Å3_per_atom": 13.72, "magnetic_order": "none", "dimensions_of_bonding": 3, "is_polar": true, "nearest_neighbours_Å": {"Nb–O": 1.83, "Na–O": 2.55, "Ba–O": 2.71}, "neighbours": {"Na": "12 O (4 at 2.55, 4 at 2.75 and 4 at 3.13 Å) [NaO₁₂ cuboctahedron]", "Ba": "15 O at 2.71 to 3.48 Å", "Nb1": "6 O (1 at 1.83, 4 at 1.97 and 1 at 2.23 Å) [NbO₆ octahedron, uneven bonds, angles 83 to 97°]", "Nb2": "6 O at 1.83 to 2.23 Å [NbO₆ octahedron, uneven bonds, angles 81 to 98°]", "O1": "2 Nb at 1.83 and 2.23 Å (180° apart) and 2 Ba at 3.03 Å", "O2 and O3": "2 Nb at 1.97 to 2.01 Å (143 to 144° apart) and 2 Ba at 2.71 to 3.02 Å", "O4": "2 Nb at 1.95 and 2.00 Å (166° apart), 2 Na at 2.55 and 3.13 Å and 1 Ba at 3.23 Å", "O5": "2 Nb at 1.83 and 2.23 Å (177° apart), 1 Na at 2.75 Å and 2 Ba at 3.16 and 3.47 Å"}, "shortest_distances_of_other_pairs_Å": {"Na–Nb": 3.34, "Ba–Nb": 3.61, "Nb–Nb": 3.75}, "lowest_mixture_of_other_formulas": [{"formula": "BaNb2O6", "space_group": "P2_1/c", "share_of_atoms": 0.783, "formation_energy_eV_per_atom": -3.121, "structure_is_from": "the Materials Project"}, {"formula": "NaNbO3", "space_group": "R3c", "share_of_atoms": 0.217, "formation_energy_eV_per_atom": -2.741, "structure_is_from": "the Materials Project"}], "energy_above_that_mixture_meV_per_atom": 12}, "measured": ["Measured on Ba2NaNb5O15 (Cmm2): band gap 3.47 eV (single crystal, indirect, undoped polydomain crystal, grown from Na-poor composition, optical absorption).", "Measured on Ba2NaNb5O15 (phase not stated): density 5.41 g/cm³ (single crystal).", "Measured on Ba2NaNb5O15 (orthorhombic, tungsten bronze type, Cmm2): density 5.4076 g/cm³ (single crystal).", "Measured on Ba2NaNb5O15 (tungsten bronze): density 5.39 g/cm³ (single crystal).", "Measured on Ba2NaNb5O15 (Cmm2): smallest direct gap 3.65 eV (single crystal, undoped polydomain crystal, grown from Na-poor composition, optical absorption)."], "notes_on_the_results": {"notes": ["Through its 12 O, Na shares faces with 2 Na, 4 Ba and 8 Nb, and corners with 8 Ba. Through its 15 O, Ba shares faces with 2 Na, 2 Ba and 10 Nb, and corners with 4 Na and 5 Ba. Through its 6 O, Nb1 shares faces with 4 Ba, and corners with 6 Nb (Nb–O–Nb 144 to 180°). Through its 6 O, Nb2 shares faces with 2 Na and 4 Ba, and corners with 6 Nb (Nb–O–Nb 143 to 177°).", "The relaxed crystal is itself among the listed phases, one from the Materials Project, and the Materials Project or the COD lists a sample in its space group.", "No moments survive from a start with parallel spins.", "The band gap is indirect, from a point near k = (0.25, 0.25, 0.5) to Γ. The least direct gap lies at Z. Here k is in the reciprocal axes of the conventional cell."]}, "run_times": {"relaxation_and_ground_state": ["The learned potential PET-MAD, first guess at the structure, which DFT may not use (46 atoms): 20 s on 4 vCPUs (AMD EPYC).", "r²SCAN single point, 2 runs (46 atoms): 43 s (81 k-points) and 51 s (16 k-points, spin-polarised) on 4 vCPUs (AMD EPYC 9R45).", "r²SCAN relaxation (46 atoms, 16 k-points, 5 steps): 51 s on 4 vCPUs (AMD EPYC 9R45).", "r²SCAN single point with band energies, 3 runs (46 atoms, 16 k-points): from 15 s (bands at 5 k-points) to 32 s (bands at 33 k-points) on 16 vCPUs (AMD EPYC), summing to 71 s.", "Together these used 30 vCPU-minutes."]}}